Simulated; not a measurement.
{"formula": "K2MoF6", "space_group": "P-3m1", "property": "orbital make-up of the electronic states", "method": {"name": "r²SCAN+U (U = 2.7 eV on Mo), with Löwdin's projections of the states", "program": "our DFT code", "known_error": "In our tests on eleven compounds of Cr to Ni, VASP's U, which acts on other orbitals than our DFT code's, gave the d states 1 to 9 points more of the valence edge, in one made the lowest empty state another band's, and moved the d states' centre up by up to 0.4 eV and the anion's p down by up to 0.6 in the five where those were compared, while another choice of orbitals often changes a share by 10 to 60% of itself."}, "notes": ["Our DFT code projects the states on free atoms' orbitals, made orthogonal by Löwdin's method, and our own script averages over energy, so counts and shares are approximate.", "A shell's centre is the mean energy of the middle 80% of its filled states, over all its element's atoms, and its marks are the means around their 10% and 90% points. Its count includes its share of the bonds, so a formally empty shell has one too.", "What a shell has below the lowest energy that is counted, as in the 2s bands of N, O and F, is left out, so its count can be short.", "Energies are from the valence-band top, and states are counted down to −12 eV, or −17 for K 3p. A shell may have gaps between its marks, so its centre is a mean and needn't be a level. Weight in a distant band can pull a mark far out, and the centre too.", "The U lowers the filled states of the shell that it acts on and raises the empty ones, so these figures depend on its size.", "The shares of the highest filled and the lowest empty state are means over any states that are degenerate with them. Those within 0.3 eV can differ, since a flatter band nearby can outweigh that state.", "The rest of the states lies in shells that aren't named, such as most elements' outer s, or in no orbital, as between the atoms. Most metals' empty p shells aren't projected on, so their neighbours' counts and shares take in part of that weight.", "The remaining notes are on the crystal's structure and ground state.", "The gap in r²SCAN+U may be too narrow, but a U on Mo or W can also open a gap in a crystal that is really a metal.", "r²SCAN+U can choose the wrong magnetic order, or give one to a crystal that really has none."], "caution": "The crystal's structure or ground state is in some doubt; see the notes after the results.", "values": {"filled_shells": {"K 3p": {"electrons_per_atom": 6.0, "centre_eV": -12.05, "lower_mark_eV": -12.1, "upper_mark_eV": -12.0}, "Mo 4d": {"electrons_per_atom": 3.4, "centre_eV": -3.97, "lower_mark_eV": -6.2, "upper_mark_eV": -0.1}, "F 2p": {"electrons_per_atom": 5.6, "centre_eV": -4.17, "lower_mark_eV": -5.8, "upper_mark_eV": -3.2}}, "shares_within_0.3_eV_of_the_valence_band_top_percent": {"Mo 4d": 58, "F 2p": 39, "the rest": 3}, "shares_within_0.3_eV_of_the_conduction_band_bottom_percent": {"Mo 4d": 75, "F 2p": 21, "the rest": 4}, "shares_of_the_highest_filled_state_percent": {"Mo 4d": 56, "F 2p": 42, "the rest": 2}, "shares_of_the_lowest_empty_state_percent": {"Mo 4d": 74, "F 2p": 20, "the rest": 6}, "other_spins_edge_below_the_valence_band_top_eV": 2.98, "other_spins_edge_above_the_conduction_band_bottom_eV": 1.04, "top_and_bottom_have_opposite_spins": false}, "structure": {"cell": {"a": 5.803, "c": 4.653}, "sites": [["K", "2d", "1/3", "2/3", 0.3002], ["Mo", "1a", 0, 0, 0], ["F", "6i", 0.1621, 0.8379, 0.7641]], "relaxed_in": "r²SCAN+U (U = 2.7 eV on Mo)", "starting_structure": "a calculated one, made by putting other elements into a structure from the Materials Project or the Crystallography Open Database and relaxing it with the learned potential PET-OMat"}, "ground_state": {"method": "r²SCAN+U", "program": "our DFT code", "energy_above_hull_meV_per_atom": 0, "magnetic_order": "ferromagnetic", "kind_of_order_is_decided_in_this_method": false}, "notes_on_the_results": {"notes": ["The highest energy at which K 3p holds most of the states is −11.93 eV, and the next band begins 5.55 eV above that.", "The remaining notes are on the crystal's structure and ground state.", "The magnetic order is undecided, since the lowest states are too close to rank with confidence.", "The gap depends on the order: in r²SCAN+U and on the same k-points, another state, with opposed spins and no net moment, has a gap that is 0.08 eV wider.", "The electrons with a U may settle in several states, and this is the lowest that a search found in this cell."]}, "run_times": {"this_property": ["Our DFT code, r²SCAN+U single point with density of states (9 atoms, 150 k-points, 1,452-point k-mesh for the density of states, spin-polarised): 21 s on 16 vCPUs (Intel Xeon)."]}}